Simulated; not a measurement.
{"formula": "C22H10Cl4N2", "space_group": "P-1", "property": "band gap", "method": {"name": "HSE06, without phonons or spin–orbit coupling, but for the values that name the coupling", "program": "dft", "known_error": ""}, "notes": ["Coordinates of k are in the reciprocal axes of the conventional cell."], "values": {"band_gap_eV": 2.01, "gap_type": "indirect, but nearly direct", "valence_top_at": "zone-boundary point k = (0, 0.5, 0.5)", "conduction_bottom_at": "Γ", "least_direct_gap_eV": 2.03, "least_direct_gap_at": "Γ", "band_gap_with_spin_orbit_eV": 2.01}, "structure": {"cell": {"a": 7.146, "b": 8.536, "c": 8.716, "alpha": 66.1, "beta": 70.74, "gamma": 75.93}, "sites": [["C", "2i", -0.0023, 0.4512, 0.1759], ["C", "2i", -0.0027, 0.3963, 0.3529], ["C", "2i", 0.0845, 0.383, 0.9117], ["C", "2i", 0.0845, 0.3315, 0.0857], ["C", "2i", 0.0825, 0.2346, 0.4356], ["C", "2i", 0.1713, 0.1645, 0.1757], ["C", "2i", 0.1724, 0.1182, 0.3452], ["C", "2i", 0.3342, 0.8467, 0.8654], ["C", "2i", 0.4167, 0.6716, 0.9331], ["C", "2i", 0.4289, 0.5992, 0.1063], ["C", "2i", 0.4884, 0.5716, 0.8262], ["H", "2i", 0.0748, 0.5142, 0.5789], ["H", "2i", 0.0841, 0.1934, 0.5704], ["H", "2i", 0.1498, 0.292, 0.844], ["H", "2i", 0.2374, 0.076, 0.1056], ["H", "2i", 0.2415, 0.9916, 0.4131], ["N", "2i", 0.2683, 0.9897, 0.81], ["Cl", "2i", 0.3414, 0.724, 0.2326], ["Cl", "2i", 0.4743, 0.6612, 0.6158]], "relaxed_in": "r²SCAN+rVV10", "starting_structure": "a measured one from the Crystallography Open Database"}, "ground_state": {"method": "r²SCAN+rVV10", "program": "dft", "energy_above_hull_meV_per_atom": 347, "band_gap_eV": 1.47, "magnetic_order": "none"}, "notes_on_the_results": {"notes": ["Spin–orbit coupling doesn't change the gap in r²SCAN on this structure, and so is taken not to change HSE06's."]}, "run_times": {"this_property": ["HSE06 single point with band energies (38 atoms, 36 k-points, bands at 6 k-points): 32 s on 32 vCPUs (AMD EPYC).", "r²SCAN single point, 2 runs (38 atoms): 8 s (24 k-points) and 16 s (100 k-points) on 16 vCPUs (AMD EPYC).", "r²SCAN single point with band energies, 2 runs (38 atoms, 24 k-points): 11 s (bands at 29 k-points) and 13 s (bands at 124 k-points) on 16 vCPUs (AMD EPYC).", "r²SCAN+SOC single point with band energies (38 atoms, 24 k-points, with a search for the band edges over many further k-points): 16 s on 16 vCPUs (AMD EPYC).", "Together these used 34 vCPU-minutes.", "Of these, the runs added for a study of the band edges with spin–orbit coupling (methods run: r²SCAN, r²SCAN+SOC) used 17 vCPU-minutes.", "A calculation may also rest on runs that weren't added for it."]}}